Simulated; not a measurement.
{"series": "Responses to fields and strains: AlN with n Mg on cation sites and n Zr on cation sites, in a cell of 48 formula units, stress-free", "what_changes": "the number n", "about": "These values are gathered from the members' own records, and the series may have further members that aren't given here. A pair of members is compared in the methods that have both. The methods disagree on it if two put it in opposite orders, each by more than any stated margin, and it's otherwise too close to tell if one is within that margin. Signs are counted likewise. A percentage is null where the mean size is within the margin. Agreement between methods doesn't show that they're right.", "quantities": [{"quantity": "the wurtzite phase's static permittivity along c", "methods_and_checks": ["DFT, for one domain at 0 K, from structures that the learned potential PET-MAD proposed. Each functional has its own relaxations. Against measurements, the static permittivity of stress-free cells in r²SCAN+rVV10 had errors of −35 to +15% (9 values) in AlN and its alloys."], "members": [{"member": "n = 0 (Al48N48)", "r²SCAN+rVV10": 9.15, "r²SCAN": 9.17, "PBEsol": 9.79, "LDA": 9.53, "HSE06": 9.15}, {"member": "n = 2 (Al44Mg2Zr2N48)", "r²SCAN+rVV10": 9.97, "r²SCAN": 9.99, "PBEsol": 10.67, "LDA": 10.41, "HSE06": 9.97}, {"member": "n = 4 (Al40Mg4Zr4N48)", "r²SCAN+rVV10": 11.14, "r²SCAN": 11.17, "PBEsol": 11.98, "LDA": 11.68, "HSE06": 11.15}, {"member": "n = 6 (Al36Mg6Zr6N48)", "r²SCAN+rVV10": 12.75, "r²SCAN": 12.74, "PBEsol": 13.79, "LDA": 13.59, "HSE06": 12.81}, {"member": "n = 8 (Al32Mg8Zr8N48)", "r²SCAN+rVV10": 12.79, "r²SCAN": 12.78, "PBEsol": 13.75, "LDA": 13.53, "HSE06": 12.82}, {"member": "n = 12 (Al24Mg12Zr12N48)", "r²SCAN+rVV10": 15.92, "r²SCAN": 15.76, "PBEsol": 17.64, "LDA": 17.62, "HSE06": 16.05}], "agreement": {"margin": 0.05, "all methods": {"on_each_member's_sign": {"agree": 6, "disagree": 0}, "on_each_pair's_order": {"agree": 14, "disagree": 0, "too_close_to_tell": 1}}, "r²SCAN against r²SCAN+rVV10": {"on_each_member's_sign": {"agree": 6, "disagree": 0}, "on_each_pair's_order": {"agree": 14, "disagree": 0, "too_close_to_tell": 1}, "mean_difference": -0.0183, "mean_absolute_difference_as_percent_of_the_mean_size": 0.3, "mean_absolute_difference_in_changes_between_members_as_percent_of_their_mean_size": 2.4}, "PBEsol against r²SCAN+rVV10": {"on_each_member's_sign": {"agree": 6, "disagree": 0}, "on_each_pair's_order": {"agree": 14, "disagree": 0, "too_close_to_tell": 1}, "mean_difference": 0.983, "mean_absolute_difference_as_percent_of_the_mean_size": 8.2, "mean_absolute_difference_in_changes_between_members_as_percent_of_their_mean_size": 14.9}, "LDA against r²SCAN+rVV10": {"on_each_member's_sign": {"agree": 6, "disagree": 0}, "on_each_pair's_order": {"agree": 14, "disagree": 0, "too_close_to_tell": 1}, "mean_difference": 0.773, "mean_absolute_difference_as_percent_of_the_mean_size": 6.5, "mean_absolute_difference_in_changes_between_members_as_percent_of_their_mean_size": 18.2}, "HSE06 against r²SCAN+rVV10": {"on_each_member's_sign": {"agree": 6, "disagree": 0}, "on_each_pair's_order": {"agree": 14, "disagree": 0, "too_close_to_tell": 1}, "mean_difference": 0.0383, "mean_absolute_difference_as_percent_of_the_mean_size": 0.3, "mean_absolute_difference_in_changes_between_members_as_percent_of_their_mean_size": 1.9}}}, {"quantity": "the wurtzite phase's e33, in C/m²", "methods_and_checks": ["DFT, for one domain at 0 K, from structures that the learned potential PET-MAD proposed. Each functional has its own relaxations. Against measurements, the constants e of stress-free cells in r²SCAN+rVV10 had errors of −13 to +24% (14 values) in AlN and its alloys."], "members": [{"member": "n = 0 (Al48N48)", "r²SCAN+rVV10": 1.51, "r²SCAN": 1.46, "PBEsol": 1.59, "LDA": 1.64, "HSE06": 1.53}, {"member": "n = 2 (Al44Mg2Zr2N48)", "r²SCAN+rVV10": 1.72, "r²SCAN": 1.66, "PBEsol": 1.8, "LDA": 1.88, "HSE06": 1.75}, {"member": "n = 4 (Al40Mg4Zr4N48)", "r²SCAN+rVV10": 1.92, "r²SCAN": 1.85, "PBEsol": 2.01, "LDA": 2.1, "HSE06": 1.93}, {"member": "n = 6 (Al36Mg6Zr6N48)", "r²SCAN+rVV10": 2.44, "r²SCAN": 2.37, "PBEsol": 2.58, "LDA": 2.7, "HSE06": 2.47}, {"member": "n = 8 (Al32Mg8Zr8N48)", "r²SCAN+rVV10": 2.37, "r²SCAN": 2.29, "PBEsol": 2.49, "LDA": 2.61, "HSE06": 2.41}, {"member": "n = 12 (Al24Mg12Zr12N48)", "r²SCAN+rVV10": 3.2, "r²SCAN": 3.1, "PBEsol": 3.47, "LDA": 3.61, "HSE06": 3.27}], "agreement": {"margin": 0.015, "all methods": {"on_each_member's_sign": {"agree": 6, "disagree": 0}, "on_each_pair's_order": {"agree": 15, "disagree": 0}}, "r²SCAN against r²SCAN+rVV10": {"on_each_member's_sign": {"agree": 6, "disagree": 0}, "on_each_pair's_order": {"agree": 15, "disagree": 0}, "mean_difference": -0.0717, "mean_absolute_difference_as_percent_of_the_mean_size": 3.3, "mean_absolute_difference_in_changes_between_members_as_percent_of_their_mean_size": 2.8}, "PBEsol against r²SCAN+rVV10": {"on_each_member's_sign": {"agree": 6, "disagree": 0}, "on_each_pair's_order": {"agree": 15, "disagree": 0}, "mean_difference": 0.13, "mean_absolute_difference_as_percent_of_the_mean_size": 5.9, "mean_absolute_difference_in_changes_between_members_as_percent_of_their_mean_size": 10.5}, "LDA against r²SCAN+rVV10": {"on_each_member's_sign": {"agree": 6, "disagree": 0}, "on_each_pair's_order": {"agree": 15, "disagree": 0}, "mean_difference": 0.23, "mean_absolute_difference_as_percent_of_the_mean_size": 10.5, "mean_absolute_difference_in_changes_between_members_as_percent_of_their_mean_size": 15.9}, "HSE06 against r²SCAN+rVV10": {"on_each_member's_sign": {"agree": 6, "disagree": 0}, "on_each_pair's_order": {"agree": 15, "disagree": 0}, "mean_difference": 0.0333, "mean_absolute_difference_as_percent_of_the_mean_size": 1.5, "mean_absolute_difference_in_changes_between_members_as_percent_of_their_mean_size": 3.3}}}, {"quantity": "the wurtzite phase's d33 with its plane clamped, in pm/V", "methods_and_checks": ["DFT, for one domain at 0 K, from structures that the learned potential PET-MAD proposed. Each functional has its own relaxations. Against measurements, the constants d of stress-free cells in r²SCAN+rVV10 had errors of −22 to +28% (9 values) in AlN and its alloys."], "members": [{"member": "n = 0 (Al48N48)", "r²SCAN+rVV10": 3.92, "r²SCAN": 3.81, "PBEsol": 4.48, "LDA": 4.43, "HSE06": 4.02}, {"member": "n = 2 (Al44Mg2Zr2N48)", "r²SCAN+rVV10": 5.04, "r²SCAN": 4.89, "PBEsol": 5.77, "LDA": 5.76, "HSE06": 5.18}, {"member": "n = 4 (Al40Mg4Zr4N48)", "r²SCAN+rVV10": 6.31, "r²SCAN": 6.1, "PBEsol": 7.27, "LDA": 7.27, "HSE06": 6.45}, {"member": "n = 6 (Al36Mg6Zr6N48)", "r²SCAN+rVV10": 9.83, "r²SCAN": 9.49, "PBEsol": 11.58, "LDA": 11.61, "HSE06": 10.15}, {"member": "n = 8 (Al32Mg8Zr8N48)", "r²SCAN+rVV10": 10.17, "r²SCAN": 9.77, "PBEsol": 11.97, "LDA": 12.1, "HSE06": 10.54}, {"member": "n = 12 (Al24Mg12Zr12N48)", "r²SCAN+rVV10": 19.47, "r²SCAN": 18.71, "PBEsol": 24.65, "LDA": 24.36, "HSE06": 20.56}], "agreement": {"margin": 0.05, "all methods": {"on_each_member's_sign": {"agree": 6, "disagree": 0}, "on_each_pair's_order": {"agree": 15, "disagree": 0}}, "r²SCAN against r²SCAN+rVV10": {"on_each_member's_sign": {"agree": 6, "disagree": 0}, "on_each_pair's_order": {"agree": 15, "disagree": 0}, "mean_difference": -0.328, "mean_absolute_difference_as_percent_of_the_mean_size": 3.6, "mean_absolute_difference_in_changes_between_members_as_percent_of_their_mean_size": 4.3}, "PBEsol against r²SCAN+rVV10": {"on_each_member's_sign": {"agree": 6, "disagree": 0}, "on_each_pair's_order": {"agree": 15, "disagree": 0}, "mean_difference": 1.83, "mean_absolute_difference_as_percent_of_the_mean_size": 20.1, "mean_absolute_difference_in_changes_between_members_as_percent_of_their_mean_size": 28.0}, "LDA against r²SCAN+rVV10": {"on_each_member's_sign": {"agree": 6, "disagree": 0}, "on_each_pair's_order": {"agree": 15, "disagree": 0}, "mean_difference": 1.8, "mean_absolute_difference_as_percent_of_the_mean_size": 19.7, "mean_absolute_difference_in_changes_between_members_as_percent_of_their_mean_size": 27.3}, "HSE06 against r²SCAN+rVV10": {"on_each_member's_sign": {"agree": 6, "disagree": 0}, "on_each_pair's_order": {"agree": 15, "disagree": 0}, "mean_difference": 0.36, "mean_absolute_difference_as_percent_of_the_mean_size": 3.9, "mean_absolute_difference_in_changes_between_members_as_percent_of_their_mean_size": 6.0}}}, {"quantity": "the wurtzite phase's thickness coupling kt², in %", "methods_and_checks": ["DFT, for one domain at 0 K, from structures that the learned potential PET-MAD proposed. Each functional has its own relaxations. Against measurements, the coupling of stress-free cells in r²SCAN+rVV10 had errors of −4 to +94% (7 values) in AlN and its alloys."], "members": [{"member": "n = 0 (Al48N48)", "r²SCAN+rVV10": 6.8, "r²SCAN": 6.4, "PBEsol": 7.6, "LDA": 7.9, "HSE06": 7.1}, {"member": "n = 2 (Al44Mg2Zr2N48)", "r²SCAN+rVV10": 8.9, "r²SCAN": 8.4, "PBEsol": 9.9, "LDA": 10.5, "HSE06": 9.3}, {"member": "n = 4 (Al40Mg4Zr4N48)", "r²SCAN+rVV10": 10.9, "r²SCAN": 10.3, "PBEsol": 12.1, "LDA": 12.9, "HSE06": 11.2}, {"member": "n = 6 (Al36Mg6Zr6N48)", "r²SCAN+rVV10": 17.5, "r²SCAN": 16.6, "PBEsol": 19.7, "LDA": 20.7, "HSE06": 18.1}, {"member": "n = 8 (Al32Mg8Zr8N48)", "r²SCAN+rVV10": 17.5, "r²SCAN": 16.5, "PBEsol": 19.7, "LDA": 20.9, "HSE06": 18.3}, {"member": "n = 12 (Al24Mg12Zr12N48)", "r²SCAN+rVV10": 30.7, "r²SCAN": 29.3, "PBEsol": 35.4, "LDA": 36.0, "HSE06": 32.1}], "agreement": {"margin": 0.15, "all methods": {"on_each_member's_sign": {"agree": 6, "disagree": 0}, "on_each_pair's_order": {"agree": 14, "disagree": 0, "too_close_to_tell": 1}}, "r²SCAN against r²SCAN+rVV10": {"on_each_member's_sign": {"agree": 6, "disagree": 0}, "on_each_pair's_order": {"agree": 14, "disagree": 0, "too_close_to_tell": 1}, "mean_difference": -0.8, "mean_absolute_difference_as_percent_of_the_mean_size": 5.2, "mean_absolute_difference_in_changes_between_members_as_percent_of_their_mean_size": 4.5}, "PBEsol against r²SCAN+rVV10": {"on_each_member's_sign": {"agree": 6, "disagree": 0}, "on_each_pair's_order": {"agree": 14, "disagree": 0, "too_close_to_tell": 1}, "mean_difference": 2.02, "mean_absolute_difference_as_percent_of_the_mean_size": 13.1, "mean_absolute_difference_in_changes_between_members_as_percent_of_their_mean_size": 15.9}, "LDA against r²SCAN+rVV10": {"on_each_member's_sign": {"agree": 6, "disagree": 0}, "on_each_pair's_order": {"agree": 14, "disagree": 0, "too_close_to_tell": 1}, "mean_difference": 2.77, "mean_absolute_difference_as_percent_of_the_mean_size": 18.0, "mean_absolute_difference_in_changes_between_members_as_percent_of_their_mean_size": 18.2}, "HSE06 against r²SCAN+rVV10": {"on_each_member's_sign": {"agree": 6, "disagree": 0}, "on_each_pair's_order": {"agree": 14, "disagree": 0, "too_close_to_tell": 1}, "mean_difference": 0.633, "mean_absolute_difference_as_percent_of_the_mean_size": 4.1, "mean_absolute_difference_in_changes_between_members_as_percent_of_their_mean_size": 4.7}}}, {"quantity": "the wurtzite phase's C33, in GPa", "methods_and_checks": ["DFT, for one domain at 0 K, from structures that the learned potential PET-MAD proposed. Each functional has its own relaxations. Against measurements, the stiffness of stress-free cells in r²SCAN+rVV10 had errors of −16 to +14% (19 values) in AlN and its alloys."], "members": [{"member": "n = 0 (Al48N48)", "r²SCAN+rVV10": 384.0, "r²SCAN": 384.0, "PBEsol": 354.0, "LDA": 371.0, "HSE06": 381.0}, {"member": "n = 2 (Al44Mg2Zr2N48)", "r²SCAN+rVV10": 341.0, "r²SCAN": 341.0, "PBEsol": 312.0, "LDA": 326.0, "HSE06": 337.0}, {"member": "n = 4 (Al40Mg4Zr4N48)", "r²SCAN+rVV10": 304.0, "r²SCAN": 304.0, "PBEsol": 277.0, "LDA": 288.0, "HSE06": 300.0}, {"member": "n = 6 (Al36Mg6Zr6N48)", "r²SCAN+rVV10": 248.0, "r²SCAN": 249.0, "PBEsol": 223.0, "LDA": 232.0, "HSE06": 244.0}, {"member": "n = 8 (Al32Mg8Zr8N48)", "r²SCAN+rVV10": 233.0, "r²SCAN": 234.0, "PBEsol": 208.0, "LDA": 216.0, "HSE06": 228.0}, {"member": "n = 12 (Al24Mg12Zr12N48)", "r²SCAN+rVV10": 164.0, "r²SCAN": 166.0, "PBEsol": 141.0, "LDA": 148.0, "HSE06": 159.0}], "agreement": {"margin": 1.5, "all methods": {"on_each_member's_sign": {"agree": 6, "disagree": 0}, "on_each_pair's_order": {"agree": 15, "disagree": 0}}, "r²SCAN against r²SCAN+rVV10": {"on_each_member's_sign": {"agree": 6, "disagree": 0}, "on_each_pair's_order": {"agree": 15, "disagree": 0}, "mean_difference": 0.667, "mean_absolute_difference_as_percent_of_the_mean_size": 0.2, "mean_absolute_difference_in_changes_between_members_as_percent_of_their_mean_size": 0.9}, "PBEsol against r²SCAN+rVV10": {"on_each_member's_sign": {"agree": 6, "disagree": 0}, "on_each_pair's_order": {"agree": 15, "disagree": 0}, "mean_difference": -26.5, "mean_absolute_difference_as_percent_of_the_mean_size": 9.5, "mean_absolute_difference_in_changes_between_members_as_percent_of_their_mean_size": 3.3}, "LDA against r²SCAN+rVV10": {"on_each_member's_sign": {"agree": 6, "disagree": 0}, "on_each_pair's_order": {"agree": 15, "disagree": 0}, "mean_difference": -15.5, "mean_absolute_difference_as_percent_of_the_mean_size": 5.6, "mean_absolute_difference_in_changes_between_members_as_percent_of_their_mean_size": 1.6}, "HSE06 against r²SCAN+rVV10": {"on_each_member's_sign": {"agree": 6, "disagree": 0}, "on_each_pair's_order": {"agree": 15, "disagree": 0}, "mean_difference": -4.17, "mean_absolute_difference_as_percent_of_the_mean_size": 1.5, "mean_absolute_difference_in_changes_between_members_as_percent_of_their_mean_size": 0.9}}}]}